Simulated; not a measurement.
{"formula": "NiPaF6", "space_group": "Fm-3m", "property": "relaxed structure and formation energy", "method": {"name": "r²SCAN+U (U = 2.4 eV on Ni)", "program": "dft", "known_error": "On oxides and halides with a U in our tests, it missed measured formation enthalpies by 0.03 eV per atom and volumes by 1% on average."}, "notes": ["A learned potential took the relaxation's first steps, and DFT finished it. No distortion of lower symmetry was looked for, except any that an order of spins or orbitals brings, so the crystal may be unstable against one.", "The values with spin–orbit coupling rest on a further run, with no atom moved and the spins started along c. All the others leave it out. With Pa to Cm we haven't tested the coupling's effect on the formation energy against measurement, and it can differ much between functionals and between programs.", "The hull is built from a list of measured and predicted phases of these elements, in the same method. Most of those were relaxed by a learned potential and then loosely by DFT, which in a few left the potential's cell as it was.", "The energies of the metals with a U, and of O₂, F₂ and Cl₂, each have a shift that is fitted to measured formation enthalpies.", "In our tests on fluorides of Cr and Co, the method favoured the metal's higher valence by about 0.2 eV per metal atom, which bears on the energy above the hull.", "The formation energy is relative to Ni's fitted energy, tetragonal Pa and F₂'s fitted energy.", "Our list of phases has no other structure of this formula, so none was compared.", "Few compounds of Pa have been made, so a missing competing phase is likelier than usual.", "A partly filled 5f shell has several states in r²SCAN, and a calculation can end in one that is up to 0.1 eV per atom above the lowest, with another gap and another ranking of the magnetic orders.", "The moments on protactinium are the spins alone, without the orbital moment, which opposes the spin and is usually as large or larger. The real moments on protactinium, and their order, may be quite different, or they may vanish.", "Protactinium has no stable isotope, so this crystal is radioactive.", "With spin–orbit coupling a gap in r²SCAN+U is usually too narrow, so it needn't be nearer the real one than the gap without.", "r²SCAN+U can choose the wrong magnetic order, or give one to a crystal that really has none."], "caution": "Some of these results are doubtful; see the notes after them.", "values": {"formation_energy_eV_per_atom": -3.415, "energy_above_hull_meV_per_atom": 85, "band_gap_eV": 1.49, "gap_is_direct": false, "least_direct_gap_eV": 1.74, "density_g_per_cm3": 4.54, "volume_Å3_per_atom": 18.47, "magnetic_order": "ferromagnetic", "kind_of_order_is_decided_in_this_method": true, "net_moment_μB_per_formula_unit": 3.0, "formation_energy_with_spin_orbit_eV_per_atom": -3.413, "band_gap_with_spin_orbit_eV": 1.29, "dimensions_of_bonding": 3, "is_polar": false, "nearest_neighbours_Å": {"Ni–F": 2.0, "Pa–F": 2.2}, "neighbours": {"Ni": "6 F at 2.00 Å [NiF₆ octahedron]", "Pa": "6 F at 2.20 Å [PaF₆ octahedron]", "F": "1 Ni at 2.00 Å and 1 Pa at 2.20 Å"}, "lowest_mixture_of_other_formulas": [{"formula": "Pa2F9", "space_group": "I-43m", "share_of_atoms": 0.688, "formation_energy_eV_per_atom": -4.146, "structure_is_by_analogy": true}, {"formula": "NiF2", "space_group": "P4_2/mnm", "share_of_atoms": 0.281, "formation_energy_eV_per_atom": -2.309, "structure_is_from": "the Materials Project"}, {"formula": "Ni", "share_of_atoms": 0.031}], "energy_above_that_mixture_meV_per_atom": 85}, "structure": {"cell": {"a": 8.392}, "sites": [["Ni", "4a", 0, 0, 0], ["Pa", "4b", 0.5, 0.5, 0.5], ["F", "24e", 0.2381, 0, 0]], "relaxed_in": "r²SCAN+U (U = 2.4 eV on Ni)", "before_relaxation": {"source": "a calculated one from the Alexandria database", "space_group": "Fm-3m", "cell": {"a": 8.445}, "sites": [["Ni", "4a", 0, 0, 0], ["Pa", "4b", 0.5, 0.5, 0.5], ["F", "24e", 0.2391, 0, 0]]}}, "notes_on_the_results": {"notes": ["Through its 6 F, Ni shares corners with 6 Pa. Through its 6 F, Pa shares corners with 6 Ni.", "The lowest calculated mixture of competing phases rests on the fitted energy of Ni, with which that metal's compounds are usually off by 0.1 eV for each of its atoms, and seldom by over 0.3. Alloys and other metal-rich compounds of Ni are left out in r²SCAN+U, and one of them might lower the mixture.", "Occupations of the d shells' natural orbitals, out of 1 for each spin, with U = 2.4 eV on Ni: Ni, majority 1.00 × 3, 0.99 × 2 and minority 1.00 × 3, 0.09 × 2.", "The band gap runs from the top of the valence bands at W in the majority spin to the bottom of the conduction bands at L in the other. The least direct gap within one spin lies at L. r²SCAN puts the filled 5f levels of protactinium too high and the empty ones too low, so the real gap may be much wider than r²SCAN's, as it was by 1.5 to 2 eV in our tests of three dioxides."]}, "run_times": {"relaxation_and_ground_state": ["The learned potential PET-OMat, first guess at the structure, which DFT may not use (8 atoms): 5 s on 4 vCPUs (AMD EPYC).", "r²SCAN+U single point, 11 runs: from 7 s (8 atoms, 4×4×4 k-mesh, spin-polarised, light settings) to 61 s (32 atoms, 16 k-points, spin-polarised, light settings) on 4 vCPUs (Intel Xeon), summing to 3.7 min.", "r²SCAN+U single point, 2 runs (spin-polarised): 12 s (16 atoms, 256 k-points) and 76 s (32 atoms, 128 k-points) on 16 vCPUs.", "r²SCAN+U search for the lowest filling of the orbitals (8 atoms, 16 k-points, spin-polarised, light settings): 19 s on 4 vCPUs (Intel Xeon).", "r²SCAN+U relaxation (8 atoms, 4×4×4 k-mesh, spin-polarised, 5 steps): 39 s on 4 vCPUs (Intel Xeon).", "r²SCAN+U single point with band energies, 4 runs (8 atoms, spin-polarised): from 12 s (4×4×4 k-mesh, bands at 14 k-points) to 38 s (8×8×8 k-mesh, bands at 33 k-points) on 4 vCPUs (Intel Xeon), summing to 97 s.", "r²SCAN+U+SOC single point with band energies (8 atoms, 4×4×4 k-mesh, bands at 14 k-points): 2.4 min on 4 vCPUs (Intel Xeon).", "r²SCAN+U+SOC single point with band energies (8 atoms, 4×4×4 k-mesh, with a search for the band edges over many further k-points): 97 s on 16 vCPUs (Intel Xeon).", "Together these used 84 vCPU-minutes."]}}